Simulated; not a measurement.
{"formula": "BiPCl", "space_group": "C2/m", "property": "relaxed structure and formation energy", "method": {"name": "r²SCAN+rVV10", "program": "dft", "known_error": "On layered crystals in our tests, it missed measured formation enthalpies by 0.08 eV per atom and volumes by 1.9% on average. Its competing phases and elements may have used any of our builds. Put on one zero, their energies agreed within 0.13 meV per atom in nine of ten, but about one magnetic run in fifty ended in another state."}, "notes": ["A learned potential took the relaxation's first steps, and DFT finished it. No distortion of lower symmetry was looked for, except any that an order of spins or orbitals brings, so the crystal may be unstable against one.", "The values with spin–orbit coupling rest on a further run, with no atom moved. All the others leave it out. In our tests on four compounds of Pb, formation energies lay 0.12 eV per atom below measured enthalpies on average without the coupling, and 0.03 below with it.", "The hull is built from a list of measured and predicted phases of these elements, in the same method. Most of those were relaxed by a learned potential and then loosely by DFT, which in a few left the potential's cell as it was.", "Without spin–orbit coupling, which lowers free atoms of Tl, Pb, Bi and Po, the cohesive energy is too high.", "The formation energy is relative to rhombohedral Bi, black P (measured enthalpies usually start from red P or else from white P, which lies higher) and Cl₂ molecules.", "Our list of phases has no other structure of this formula, so none was compared.", "Without spin–orbit coupling, the gap in r²SCAN+rVV10 of a compound of Pb, Bi or Po can be far wider than the real one, as it is in PbTe and Bi₂Te₃.", "With spin–orbit coupling a gap in r²SCAN+rVV10 is usually too narrow, so it needn't be nearer the real one than the gap without."], "values": {"formation_energy_eV_per_atom": -0.553, "energy_above_hull_meV_per_atom": 0, "cohesive_energy_eV_per_atom": 3.02, "band_gap_eV": 0.73, "gap_is_direct": false, "least_direct_gap_eV": 0.97, "density_g_per_cm3": 5.74, "volume_Å3_per_atom": 26.54, "magnetic_order": "none", "formation_energy_with_spin_orbit_eV_per_atom": -0.482, "band_gap_with_spin_orbit_eV": 0.1, "least_direct_gap_with_spin_orbit_eV": 0.88, "dimensions_of_bonding": 2, "is_polar": false, "nearest_neighbours_Å": {"P–P": 2.15, "Bi–P": 2.75, "Bi–Cl": 2.93}, "neighbours": {"Bi": "3 P (2 at 2.75 and 1 at 2.78 Å) and 4 Cl (1 at 2.93, 2 at 3.04 and 1 at 3.39 Å)", "P": "1 P at 2.15 Å and 3 Bi (2 at 2.75 and 1 at 2.78 Å)", "Cl": "4 Bi (1 at 2.93, 2 at 3.04 and 1 at 3.39 Å)"}, "lowest_mixture_of_other_formulas": [{"formula": "BiCl3", "space_group": "Cmc2_1", "share_of_atoms": 0.444, "formation_energy_eV_per_atom": -1.23, "structure_is_from": "our own calculations"}, {"formula": "P", "share_of_atoms": 0.333}, {"formula": "Bi", "share_of_atoms": 0.222}], "energy_above_that_mixture_meV_per_atom": -6}, "structure": {"cell": {"a": 9.558, "b": 4.172, "c": 8.039, "beta": 96.5}, "sites": [["Bi", "4i", 0.1736, 0, 0.2716], ["P", "4i", 0.3932, 0, 0.5292], ["Cl", "4i", 0.1279, 0, 0.8466]], "relaxed_in": "r²SCAN+rVV10", "before_relaxation": {"source": "a calculated one from the Alexandria database", "space_group": "C2/m", "cell": {"a": 9.526, "b": 4.276, "c": 8.279, "beta": 95.88}, "sites": [["Bi", "4i", 0.1772, 0, 0.2765], ["P", "4i", 0.3926, 0, 0.531], ["Cl", "4i", 0.13, 0, 0.8411]]}}, "notes_on_the_results": {"notes": ["Through its 3 P and 4 Cl, Bi shares edges with 7 Bi, and corners with 4 Bi.", "The strongest bonds, judged by their lengths, form layers, and the shortest contact between those is Bi–Cl at 3.39 Å.", "The relaxed crystal is itself among the listed phases, one from OQMD.", "No moments survive from a start with parallel spins.", "The band gap is indirect, from the zone-boundary point k = (1, 0, −0.5) to the zone-boundary point k = (0, 0, 0.5). The least direct gap lies at a point near k = (1, 0, −0.4). Here k is in the reciprocal axes of the conventional cell."]}, "run_times": {"relaxation_and_ground_state": ["The learned potential PET-MAD, first guess at the structure, which DFT may not use (6 atoms): 12 s on 4 vCPUs (Intel Xeon).", "r²SCAN+rVV10 single point, 2 runs (6 atoms, 72 k-points): 4 s and 9 s (spin-polarised) on 4 vCPUs (AMD EPYC).", "r²SCAN+rVV10 relaxation, 2 runs (6 atoms): 7 s (120 k-points, 9 steps) and 8 s (240 k-points, 2 steps) on 16 vCPUs (AMD EPYC).", "r²SCAN+rVV10 single point with band energies (6 atoms, 160 k-points, bands at 238 k-points): 6 s on 16 vCPUs (AMD EPYC).", "r²SCAN+rVV10 single point with band energies (6 atoms, 160 k-points, bands at 32 k-points): 6 s on 4 vCPUs (AMD EPYC).", "r²SCAN+rVV10+SOC single point with band energies, 2 runs (6 atoms, 72 k-points): 6 s (bands at 13 k-points) and 6 s (with a search for the band edges over many further k-points) on 16 vCPUs (AMD EPYC).", "Together these used 11 vCPU-minutes."]}}